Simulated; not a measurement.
{"formula": "Ba2ScAlSe5", "space_group": "Cmc2_1", "property": "phonon spectrum", "method": {"name": "harmonic phonons by finite displacements in r²SCAN+rVV10", "program": "The DFT code for the forces and phonopy 4.13 for the interpolation, with our own scripts for the force constants and sums", "known_error": "In our tests of r²SCAN on insulators without moments, the highest optical frequency at Γ, without any longitudinal shift, was typically 1.3% from the measured one (91 crystals) and the entropy at 298 K 1.2% (62), with nine in ten within about 6 and 4%, but one soft polar mode was 30% too low."}, "notes": ["The force constants are from frozen waves at 6 distinct wavevectors, on a superlattice that is at least 8 Å across.", "The LO–TO splitting is from Born charges and ε∞ found by perturbation theory with r²SCAN.", "The optical frequencies at Γ are without the shift of the longitudinal modes.", "On a superlattice under 10 Å across the displacements may be off by 5% or more, since it has few of the long waves on which they rest.", "The sums over the modes are given whether or not the crystal survives to each temperature, and leave out anharmonicity and thermal expansion.", "An instability between the calculated wavevectors could be missed, as could a weak one to a uniform strain.", "The Debye temperature is that of a Debye spectrum with the same mean frequency, and can lie far from the usual one, which rests on the sound waves.", "The dispersion's lines are in the reciprocal axes of the conventional cell, and run from Γ up to the wave that doubles the primitive cell. A point with * is interpolated, which is least sure for the lowest branches, and can make a real mode imaginary. At ζ = 0 the longitudinal modes have their shift for that direction. On a superlattice under 10 Å across, a low mode with * can be off by half or more, as one was in our test of HfVGe.", "Wavevectors q are in the reciprocal axes of the conventional cell. After ≡ comes the shortest equivalent one.", "The remaining notes are on the crystal's structure and ground state.", "The gap in r²SCAN+rVV10 is typically 20 to 30% too narrow, by our tests."], "structure": {"cell": {"a": 4.107, "b": 18.557, "c": 13.191}, "sites": [["Ba", "4a", 0, 0.1207, 0], ["Ba", "4a", 0, 0.1304, 0.3662], ["Sc", "4a", 0, 0.2075, 0.661], ["Al", "4a", 0, 0.4378, 0.2542], ["Se", "4a", 0, 0.0498, 0.6521], ["Se", "4a", 0, 0.2955, 0.0291], ["Se", "4a", 0, 0.3124, 0.306], ["Se", "4a", 0, 0.3462, 0.6806], ["Se", "4a", 0, 0.5, 0.4079]], "relaxed_in": "r²SCAN+rVV10", "starting_structure": "a calculated one from the Alexandria database"}, "values": {"has_imaginary_modes": false, "highest_frequency_cm-1": 417, "optical_frequencies_at_gamma_cm-1": [34, 47, 48, 59, 60, 60, 67, 70, 74, 78, 78, 80, 83, 91, 92, 95, 102, 103, 106, 112, 118, 119, 121, 122, 122, 125, 127, 133, 134, 134, 136, 150, 150, 157, 157, 170, 172, 173, 177, 188, 189, 233, 244, 244, 246, 283, 284, 332, 333, 404, 415], "highest_longitudinal_frequency_at_gamma_cm-1": 417, "frequencies_at_zone_boundary_cm-1": {"q = (1, 0, 0) ≡ (0, 1, 0)": [21, 39, 40, 41, 41, 43, 54, 62, 62, 63, 63, 74, 76, 76, 81, 85, 90, 95, 98, 98, 104, 104, 113, 115, 116, 119, 120, 122, 127, 130, 133, 135, 135, 136, 150, 153, 156, 162, 170, 172, 173, 176, 190, 191, 235, 242, 255, 268, 283, 284, 340, 344, 403, 417], "q = (0, 0, 1/2)": [23, 23, 34, 34, 42, 42, 58, 58, 63, 63, 68, 68, 80, 80, 82, 82, 93, 93, 98, 98, 109, 109, 115, 115, 119, 119, 123, 123, 124, 124, 134, 134, 136, 136, 155, 155, 160, 160, 172, 172, 175, 175, 189, 189, 243, 243, 248, 248, 284, 284, 333, 333, 414, 414], "q = (1, 0, 1/2) ≡ (0, 1, 1/2)": [28, 28, 45, 45, 50, 50, 51, 51, 64, 64, 66, 66, 79, 79, 82, 82, 89, 89, 101, 101, 104, 104, 115, 115, 118, 118, 122, 122, 123, 123, 134, 134, 135, 135, 153, 153, 161, 161, 172, 172, 174, 174, 190, 190, 239, 239, 261, 261, 284, 284, 340, 340, 411, 411], "q = (1/2, 1/2, 0)": [51, 53, 58, 62, 70, 71, 79, 80, 80, 82, 90, 90, 95, 96, 97, 98, 107, 107, 111, 111, 111, 115, 116, 120, 126, 130, 130, 132, 138, 139, 145, 147, 150, 150, 151, 152, 156, 158, 162, 163, 183, 183, 194, 196, 222, 224, 233, 234, 314, 315, 333, 339, 379, 379], "q = (1/2, 1/2, 1/2)": [52, 52, 59, 59, 71, 71, 79, 79, 82, 82, 90, 90, 94, 94, 98, 98, 108, 108, 109, 109, 113, 113, 121, 121, 127, 127, 132, 132, 138, 138, 146, 146, 150, 150, 151, 151, 157, 157, 163, 163, 183, 183, 195, 195, 223, 223, 234, 234, 315, 315, 336, 336, 379, 379]}, "dispersion_cm-1": {"(ζ, 0, 0)": {"ζ = 0": [0, 0, 0, 34, 47, 48, 59, 60, 60, 67, 70, 75, 78, 78, 80, 83, 91, 92, 95, 102, 103, 106, 112, 119, 119, 121, 122, 122, 125, 127, 133, 134, 136, 138, 150, 150, 157, 157, 170, 173, 177, 188, 189, 220, 233, 244, 244, 246, 283, 316, 332, 333, 404, 415], "ζ = 1/2*": [51, 53, 58, 61, 70, 70, 79, 79, 80, 81, 90, 91, 94, 96, 97, 98, 106, 108, 110, 111, 112, 115, 117, 120, 127, 129, 130, 132, 138, 139, 145, 148, 149, 150, 152, 152, 157, 157, 162, 163, 183, 183, 194, 196, 222, 224, 233, 234, 314, 315, 333, 339, 379, 379], "ζ = 1": [21, 39, 40, 41, 41, 43, 54, 62, 62, 63, 63, 74, 76, 76, 81, 85, 90, 95, 98, 98, 104, 104, 113, 115, 116, 119, 120, 122, 127, 130, 133, 135, 135, 136, 150, 153, 156, 162, 170, 172, 173, 176, 190, 191, 235, 242, 255, 268, 283, 284, 340, 344, 403, 417]}, "(0, ζ, 0)": {"ζ = 0": [0, 0, 0, 34, 47, 48, 59, 60, 64, 67, 70, 74, 78, 78, 83, 85, 91, 93, 95, 102, 103, 106, 112, 118, 119, 121, 122, 124, 125, 127, 133, 134, 134, 136, 150, 153, 157, 165, 170, 172, 173, 177, 189, 190, 233, 244, 246, 269, 283, 284, 332, 346, 404, 417], "ζ = 1/2*": [15, 21, 29, 36, 46, 48, 56, 60, 61, 63, 69, 75, 78, 81, 82, 84, 88, 92, 97, 102, 103, 105, 112, 117, 118, 121, 121, 122, 127, 130, 131, 134, 135, 135, 150, 153, 157, 164, 171, 172, 173, 176, 190, 190, 234, 243, 251, 269, 283, 284, 335, 346, 404, 417], "ζ = 1": [21, 39, 40, 41, 41, 43, 54, 62, 62, 63, 63, 74, 76, 76, 81, 85, 90, 95, 98, 98, 104, 104, 113, 115, 116, 119, 120, 122, 127, 130, 133, 135, 135, 136, 150, 153, 156, 162, 170, 172, 173, 176, 190, 191, 235, 242, 255, 268, 283, 284, 340, 344, 403, 417]}, "(0, 0, ζ)": {"ζ = 0": [0, 0, 0, 37, 47, 48, 59, 60, 60, 67, 74, 75, 78, 79, 80, 83, 91, 92, 95, 103, 106, 106, 112, 118, 119, 121, 122, 123, 126, 127, 133, 134, 136, 136, 150, 156, 157, 167, 170, 172, 173, 177, 188, 189, 244, 244, 246, 249, 283, 284, 333, 334, 414, 415], "ζ = 1/4*": [12, 17, 22, 33, 48, 51, 51, 57, 64, 70, 71, 72, 73, 80, 82, 83, 92, 93, 96, 102, 107, 108, 113, 118, 120, 121, 121, 122, 125, 126, 133, 134, 135, 136, 152, 156, 157, 164, 172, 172, 173, 176, 188, 189, 244, 244, 247, 249, 283, 284, 333, 333, 414, 415], "ζ = 1/2": [23, 23, 34, 34, 42, 42, 58, 58, 63, 63, 68, 68, 80, 80, 82, 82, 93, 93, 98, 98, 109, 109, 115, 115, 119, 119, 123, 123, 124, 124, 134, 134, 136, 136, 155, 155, 160, 160, 172, 172, 175, 175, 189, 189, 243, 243, 248, 248, 284, 284, 333, 333, 414, 414]}}, "density_of_states": {"bin_width_cm-1": 25, "percent_of_modes": [0, 4, 13, 14, 17, 15, 10, 6, 3, 5, 1, 1, 3, 4, 0, 2, 1]}, "mean_frequency_cm-1": 149, "mean_frequency_by_element_cm-1": {"Ba": 89, "Sc": 195, "Al": 300, "Se": 133}, "debye_temperature_of_the_mean_frequency_K": 285, "widest_gap_cm-1": 33, "branch_groups": [{"branches": 48, "range_cm-1": [0, 269], "kinetic_energy_percent": {"Se": 60, "Ba": 25, "Sc": 12}}, {"branches": 4, "range_cm-1": [283, 346], "kinetic_energy_percent": {"Al": 77, "Se": 16}}, {"branches": 2, "range_cm-1": [379, 417], "kinetic_energy_percent": {"Al": 83, "Se": 16}}], "zero_point_energy_meV_per_atom": 27.6, "vibrational_free_energy_meV_per_atom": {"50 K": 27, "100 K": 22, "200 K": -1, "298 K": -36, "600 K": -183, "1000 K": -439}, "vibrational_entropy_J_per_K_mol_atoms": {"50 K": 5.3, "100 K": 14.7, "200 K": 28.7, "298 K": 37.8, "600 K": 54.8, "1000 K": 67.4}, "isochoric_heat_capacity_J_per_K_mol_atoms": {"50 K": 9.6, "100 K": 17.4, "200 K": 22.3, "298 K": 23.6, "600 K": 24.6, "1000 K": 24.8}, "isochoric_specific_heat_at_298_K_J_per_g_K": 0.287, "mean_on_site_force_constant_N_per_m": {"Ba": 75, "Sc": 112, "Al": 159, "Se": 98}, "rms_displacement_along_one_axis_at_298_K_Å": {"Ba": 0.109, "Sc": 0.1, "Al": 0.105, "Se": 0.104}, "rms_displacement_along_one_axis_at_0_K_Å": {"Ba": 0.04, "Sc": 0.048, "Al": 0.053, "Se": 0.044}, "rms_displacement_by_axis_at_298_K_Å": {"Ba": {"a": 0.092, "b": 0.117, "c": 0.115}, "Sc": {"a": 0.094, "b": 0.103, "c": 0.103}, "Al": {"a": 0.097, "b": 0.105, "c": 0.113}, "Se": {"a": 0.097, "b": 0.106, "c": 0.109}}}, "ground_state": {"method": "r²SCAN+rVV10", "program": "dft", "energy_above_hull_meV_per_atom": 9, "magnetic_order": "none"}, "notes_on_the_results": {"notes": ["The zone's boundary is listed only where a wave doubles the cell. The softest mode there has 53% of its kinetic energy on Ba and 39% on Se, and moves the atoms mostly along c. Ba moves furthest."]}, "run_times": {"this_property": ["r²SCAN+rVV10 single point, 145 runs: from 13 s (18 atoms, 64 k-points) to 2.2 min (36 atoms, 32 k-points) on 16 vCPUs, summing to 2.3 h.", "r²SCAN DFPT permittivity and Born charges with their ground state (18 atoms, 40 k-points, further k-points of its own for the field's response): 89 s on 16 vCPUs (Intel Xeon).", "phonopy, phonon spectrum and thermal properties from given force constants (18 atoms): 4 s on 4 vCPUs (AMD EPYC).", "phonopy, phonon density of states from given force constants (18 atoms): 2 s on 4 vCPUs (AMD EPYC).", "phonopy, phonon dispersion from given force constants (18 atoms): 2 s on 4 vCPUs (AMD EPYC).", "Together these used 38 vCPU-hours."]}}